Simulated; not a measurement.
{"formula": "NbV5Sn2", "space_group": "P-4m2", "property": "electric field gradients and quadrupole couplings", "method": {"name": "r²SCAN", "program": "dft", "known_error": "In our tests on 74 crystals, none a known magnet or with a U, 83 quadrupole couplings lay typically 10% from the measured ones, but small ones can be far off, and in four salts with nearly degenerate d orbitals Fe's Mössbauer splittings were mostly 1.6 to 3 times too large."}, "notes": ["The gradients are for atoms at rest. Vzz is the tensor's principal value of largest size. A coupling is the size of eQVzz/h, for the isotope's tabulated quadrupole moment Q (Stone, IAEA, INDC(NDS)-0833, 2021). A site's number counts its element's sites in the structure's order.", "Spin–orbit coupling is left out, which can move the gradients at and beside Sn. In our tests it moved some heavy elements' by next to nothing, and Bi's in Bi₂Se₃ by over half.", "The remaining notes are on the crystal's structure and ground state.", "r²SCAN can give a metal moments that are too large, or that the real one lacks, and can choose the wrong order."], "caution": "Some of these results are doubtful; see the notes after them.", "structure": {"cell": {"a": 5.049, "c": 5.081}, "sites": [["Nb", "1a", 0, 0, 0], ["V", "1d", 0, 0, 0.5], ["V", "4k", 0.2478, 0.5, 0.2374], ["Sn", "2g", 0, 0.5, 0.7344]], "relaxed_in": "r²SCAN", "starting_structure": "a calculated one from the Open Quantum Materials Database"}, "values": {"sites": {"Nb": {"Vzz_1e21_V_per_m2": 3.99, "asymmetry": 0.27, "Vzz_axis": "towards a neighbouring V", "isotope": "93Nb", "quadrupole_coupling_size_MHz": 30.9, "highest_NQR_line_MHz": 5.12}, "V1": {"Vzz_1e21_V_per_m2": -1.98, "asymmetry": 0.37, "isotope": "51V", "quadrupole_coupling_size_MHz": 2.49, "highest_NQR_line_MHz": 0.527}, "V2": {"Vzz_1e21_V_per_m2": -1.77, "asymmetry": 0.64, "isotope": "51V", "quadrupole_coupling_size_MHz": 2.22, "highest_NQR_line_MHz": 0.455}, "Sn": {"Vzz_1e21_V_per_m2": -3.88, "asymmetry": 0.15}}}, "ground_state": {"method": "r²SCAN", "program": "dft", "energy_above_hull_meV_per_atom": 37, "magnetic_order": "antiferromagnetic", "kind_of_order_is_decided_in_this_method": false}, "notes_on_the_results": {"notes": ["By Löwdin's projections, Nb's d orbitals hold 4.58 electrons, and dxy + dx²−y² − (dxz + dyz)/2 − dz² is −0.10, with z along the axis of Vzz. These counts move charge from anions to cations, so they compare only between sites with like neighbours, and to about 0.03 electron. A positive imbalance makes Vzz more positive, but uneven p orbitals, which aren't counted, often outweigh it.", "At V1, V2 and Sn, a coarser mesh of k-points may change the gradient by up to a quarter, or by 0.04 × 10²¹ V/m² where it is small.", "The gradients are those of the magnetic state, whose order, uneven filling of the orbitals or slight distortion can give a site a gradient or an asymmetry that the structure's symmetry forbids. Where it makes a site's atoms differ, the largest is given. Vzz runs from −1.77 to −1.38 at V2 and from −3.88 to −2.65 at Sn. An NQR line leaves out the hyperfine field of that order, which would split it.", "The remaining notes are on the crystal's structure and ground state.", "The magnetic order is undecided, since the lowest states are too close to rank with confidence.", "In its magnetic order, a distortion strains the crystal by up to 0.4% and shifts atoms by up to 0.06 Å, which is averaged out in the structure that is given."]}, "run_times": {"this_property": ["r²SCAN single point with electric field gradients, 2 runs (16 atoms, spin-polarised): 3.5 min (350 k-points) and 5.8 min (756 k-points) on 16 vCPUs.", "r²SCAN single point (16 atoms, 350 k-points, spin-polarised): 3.8 min on 16 vCPUs (AMD EPYC).", "Together these used 3.5 vCPU-hours."]}}